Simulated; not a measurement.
{"formula": "Ra2PmSbO6", "space_group": "Fm-3m", "property": "relaxed structure and formation energy", "method": {"name": "r²SCAN", "program": "our DFT code", "known_error": "On compounds of trivalent lanthanides with 4f in the core in our tests, it missed measured volumes by 1.5% and five formation enthalpies by 0.1 eV per atom on average."}, "notes": ["DFT took every step of the relaxation. No distortion of lower symmetry was looked for, except any that an order of spins or orbitals brings, so the crystal may be unstable against one.", "The values with spin–orbit coupling rest on a further run, with no atom moved. All the others leave it out. In our tests on six compounds, our DFT code and VASP differed by 0.01 eV per atom on average in the coupling's effect on the formation energy.", "The hull is built from a list of measured and predicted phases of these elements, in the same method. Most of those were relaxed by a learned potential and then loosely by DFT, which in a few left the potential's cell as it was.", "The density takes Pm's mass number as 145.", "The formation energy is relative to bcc Ra, double hcp Pm, rhombohedral Sb and O₂ molecules.", "Nearly all the compounds of Ra from which the hull is built are copies of like elements' compounds, so a missing competing phase is likelier than usual.", "Pm is calculated as trivalent, with its 4f electrons held in the core, so their moment and levels are left out. Its PAW file is pslibrary's, regenerated with an added f projector that was set by agreement with VASP.", "Holding 4f in the core leaves false steps in formation energy from one lanthanide to the next. In our tests against measurement, and relative to La₂O₃, the sesquioxides in plain r²SCAN are bound too weakly by 0.4 eV for each Pr, 0.25 for Nd and 0.1 for Sm, and too strongly by up to 0.1 for Tb to Er and 0.2 for Tm. Gd's and Lu's, with 4f in the valence, are 0.15 and 0.2 too weak on that scale. The steps are smaller in alloys. The energy above the hull mostly cancels these steps. A frozen 4f shell overstates the lanthanides' contraction. In our r²SCAN tests against measured cells, insulators' volumes were typically 2% too large with Pr or Nd and 1 to 2% too small with Dy to Tm, against 0.5% too large with Y, La or Lu.", "The gap in r²SCAN is usually too narrow, but the 4f levels that are left out, above all Pr's and Tb's, can really lie inside a wide gap, and make the real one narrower still.", "Its values with spin–orbit coupling are our DFT code's without it, plus the changes that VASP finds in r²SCAN, since our DFT code can't add it with our PAW files that hold 4f electrons in the core."], "values": {"formation_energy_eV_per_atom": -2.822, "energy_above_hull_meV_per_atom": 0, "band_gap_eV": 4.45, "gap_is_direct": true, "least_direct_gap_eV": 4.45, "density_g_per_cm3": 8.38, "volume_Å3_per_atom": 16.15, "magnetic_order_without_4f_moments": "none", "formation_energy_with_spin_orbit_eV_per_atom": -2.809, "band_gap_with_spin_orbit_eV": 4.44, "least_direct_gap_with_spin_orbit_eV": 4.44, "dimensions_of_bonding": 3, "is_polar": false, "nearest_neighbours_Å": {"Sb–O": 2.0, "Pm–O": 2.32, "Ra–O": 3.06}, "neighbours": {"Ra": "12 O at 3.06 Å [RaO₁₂ cuboctahedron]", "Pm": "6 O at 2.32 Å [PmO₆ octahedron]", "Sb": "6 O at 2.00 Å [SbO₆ octahedron]", "O": "1 Sb at 2.00 Å, 1 Pm at 2.32 Å and 4 Ra at 3.06 Å"}, "shortest_distances_of_other_pairs_Å": {"Ra–Pm": 3.74, "Ra–Sb": 3.74}, "lowest_mixture_of_other_formulas": [{"formula": "Ra4Sb2O9", "space_group": "P6_3/mmc", "share_of_atoms": 0.75, "formation_energy_eV_per_atom": -2.391, "structure_is_by_analogy": true}, {"formula": "Pm2O3", "space_group": "Ia-3", "share_of_atoms": 0.25, "formation_energy_eV_per_atom": -3.675, "structure_is_from": "the Materials Project"}], "energy_above_that_mixture_meV_per_atom": -110}, "structure": {"cell": {"a": 8.644}, "sites": [["Ra", "8c", 0.25, 0.25, 0.25], ["Pm", "4a", 0, 0, 0], ["Sb", "4b", 0.5, 0.5, 0.5], ["O", "24e", 0.2683, 0, 0]], "relaxed_in": "r²SCAN", "before_relaxation": {"source": "a guess, made by putting other elements into another crystal's structure, with its cell estimated from like compounds, by learned potentials and a fit to DFT's volumes", "space_group": "Fm-3m", "cell": {"a": 8.668}, "sites": [["Ra", "8c", 0.25, 0.25, 0.25], ["Pm", "4a", 0, 0, 0], ["Sb", "4b", 0.5, 0.5, 0.5], ["O", "24e", 0.2666, 0, 0]]}}, "notes_on_the_results": {"notes": ["Through its 12 O, Ra shares faces with 6 Ra, 4 Pm and 4 Sb, and corners with 12 Ra. Through its 6 O, Pm shares faces with 8 Ra, and corners with 6 Sb. Through its 6 O, Sb shares faces with 8 Ra, and corners with 6 Pm.", "No other structure of this formula was found to lie lower.", "The relaxed crystal is itself among the listed phases, one built by analogy with a form of Ba₂SmSbO₆.", "Promethium and radium have no stable isotopes, so this crystal is radioactive.", "No moments survive from a start with parallel spins.", "The band gap is direct, at Γ.", "In VASP's r²SCAN, the gap with spin–orbit coupling is 4.43 eV, against 4.43 eV without it."]}, "run_times": {"relaxation_and_ground_state": ["Our DFT code, r²SCAN single point, 2 runs (10 atoms): 8 s (6×6×6 k-mesh) and 18 s (4×4×4 k-mesh, spin-polarised) on 4 vCPUs (Intel Xeon).", "Our DFT code, r²SCAN relaxation (10 atoms, 4×4×4 k-mesh, 5 steps): 19 s on 4 vCPUs (Intel Xeon).", "Our DFT code, r²SCAN single point with band energies, 2 runs (10 atoms, 4×4×4 k-mesh): 4 s (bands at 2 k-points) and 9 s (bands at 32 k-points) on 4 vCPUs (Intel Xeon)."]}}